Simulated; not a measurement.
{"formula": "ZnCrO4", "space_group": "P2_1/c", "property": "relaxed structure and formation energy", "method": {"name": "r²SCAN", "program": "dft", "known_error": "On oxides and halides in our tests, it missed measured formation enthalpies by 0.07 eV per atom and volumes by 1% on average. Its competing phases and elements may have used any of our builds. Put on one zero, their energies agreed within 0.13 meV per atom in nine of ten, but about one magnetic run in fifty ended in another state."}, "notes": ["The hull is built from a list of measured and predicted phases of these elements, in the same method. Most of those were relaxed by a learned potential and then loosely by DFT, which in a few left the potential's cell as it was.", "In our tests the cohesive energies of 22 transition metals missed by 0.4 eV per atom on average, and a compound carries its elements' errors in proportion.", "A label such as O1 counts that element's sites, in the structure's order.", "The formation energy is relative to hcp Zn, antiferromagnetic bcc Cr and O₂ molecules.", "The gap in r²SCAN is typically 20 to 30% too narrow, by our tests."], "caution": "Some of these results are doubtful; see the notes after them.", "structure": {"cell": {"a": 5.138, "b": 8.171, "c": 8.073, "beta": 115.4}, "sites": [["Zn", "4e", 0.0924, 0.0385, 0.3368], ["Cr", "4e", 0.3485, 0.7001, 0.5825], ["O", "4e", 0.1378, 0.6326, 0.0316], ["O", "4e", 0.2272, 0.5806, 0.4043], ["O", "4e", 0.3325, 0.6056, 0.756], ["O", "4e", 0.3205, 0.2586, 0.8635]], "relaxed_in": "r²SCAN", "before_relaxation": {"source": "a calculated one from the Alexandria database", "space_group": "P2_1/c", "cell": {"a": 5.382, "b": 9.167, "c": 9.082, "beta": 117.69}, "sites": [["Zn", "4e", 0.0953, 0.1012, 0.258], ["Cr", "4e", 0.3113, 0.6935, 0.6526], ["O", "4e", 0.1088, 0.66, 0.1227], ["O", "4e", 0.2032, 0.6036, 0.475], ["O", "4e", 0.2878, 0.584, 0.7937], ["O", "4e", 0.3553, 0.2432, 0.7777]]}}, "values": {"formation_energy_eV_per_atom": -1.747, "energy_above_hull_meV_per_atom": 27, "cohesive_energy_eV_per_atom": 4.47, "band_gap_eV": 2.43, "gap_is_direct": false, "least_direct_gap_eV": 2.45, "density_g_per_cm3": 3.94, "volume_Å3_per_atom": 12.76, "magnetic_order": "none", "dimensions_of_bonding": 3, "is_polar": false, "nearest_neighbours_Å": {"Cr–O": 1.63, "Zn–O": 1.97}, "neighbours": {"Zn": "5 O at 1.97 to 2.05 Å", "Cr": "4 O (2 at 1.63, 1 at 1.64 and 1 at 1.68 Å) [CrO₄ tetrahedron]", "O1": "1 Cr at 1.68 Å and 2 Zn at 2.04 and 2.05 Å", "O2": "1 Cr at 1.63 Å and 1 Zn at 1.97 Å (Cr–O–Zn 145°)", "O3": "1 Cr at 1.63 Å and 1 Zn at 2.01 Å (Cr–O–Zn 145°)", "O4": "1 Cr at 1.64 Å and 1 Zn at 1.99 Å (Cr–O–Zn 140°)"}, "shortest_distances_of_other_pairs_Å": {"Zn–Zn": 3.22, "Zn–Cr": 3.33}, "lowest_mixture_of_other_formulas": [{"formula": "Zn3Cr2O9", "space_group": "P2_1/m", "share_of_atoms": 0.778, "formation_energy_eV_per_atom": -1.745, "structure_is_by_analogy": true}, {"formula": "Cr5O12", "space_group": "Pbcn", "share_of_atoms": 0.189, "formation_energy_eV_per_atom": -1.969, "structure_is_from": "the Materials Project"}, {"formula": "O2", "space_group": "C2/m", "share_of_atoms": 0.033, "formation_energy_eV_per_atom": -0.028, "structure_is_from": "the Materials Project"}], "energy_above_that_mixture_meV_per_atom": -17}, "notes_on_the_results": {"notes": ["DFT reaches this structure both by itself and after a learned potential has taken the relaxation's first steps. No distortion of lower symmetry was looked for, except any that an order of spins or orbitals brings, so the crystal may be unstable against one.", "The crystal's relaxation moved far from the starting structure.", "Through its 5 O, Zn shares an edge with 1 Zn, and corners with 5 Cr. Through its 4 O, Cr shares corners with 5 Zn.", "The crystal lies 27 meV per atom above another structure of this formula, one from the Materials Project in space group Cmcm. That structure has a formation energy of −1.774 eV per atom and 11.9 Å³ per atom, and is listed with 12 atoms in its primitive cell. On its own mesh of k-points, that structure's gap is 2.2 eV in r²SCAN.", "No lower state came from starting with parallel or opposed spins.", "The band gap is indirect, from a point near k = (0.41, 0, −0.77) to the zone-boundary point k = (0.5, 0, 0). At their nearest, the two edges' k-points lie 0.18 Å⁻¹ apart. The least direct gap lies at the zone-boundary point k = (0.5, 0, 0). Here k is in the reciprocal axes of the conventional cell."]}, "run_times": {"relaxation_and_ground_state": ["The learned potential PET-OMat, first guess at the structure, which DFT may not use (24 atoms): 11 s on 4 vCPUs (AMD EPYC).", "r²SCAN single point, 8 runs: from 8 s (24 atoms, 48 k-points, spin-polarised, light settings) to 26 s (48 atoms, 24 k-points, spin-polarised, light settings) on 16 vCPUs (AMD EPYC), summing to 1.8 min.", "r²SCAN single point, 2 runs (24 atoms): 8 s (20 k-points, light settings) and 24 s (24 k-points, spin-polarised) on 4 vCPUs (AMD EPYC).", "r²SCAN relaxation, 4 runs (24 atoms): from 6 s (20 k-points, 2 steps) to 23 s (24 k-points, 16 steps) on 16 vCPUs (AMD EPYC), summing to 54 s.", "r²SCAN single point with band energies, 2 runs (24 atoms, 36 k-points): 10 s (bands at 28 k-points) and 12 s (bands at 95 k-points) on 16 vCPUs (AMD EPYC).", "r²SCAN single point with band energies (24 atoms, 36 k-points, bands at 11 k-points): 14 s on 4 vCPUs (AMD EPYC).", "Together these used 52 vCPU-minutes."]}}